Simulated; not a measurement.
{"formula": "Mg2Ga2Al3", "space_group": "C2/m", "property": "Bader charges", "method": {"name": "r²SCAN, with Bader's analysis of the density", "program": "our DFT code", "known_error": "In our tests on over 100 crystals, our DFT code's and VASP's mean charges of an element differed by 0.01 e in the median, and by about 0.3 e at most, in perchlorates, where our DFT code's match a calculation with all the electrons."}, "notes": ["Sites are numbered by element in the order of the structure's list, and are given only where an element's atoms differ by 0.05 e or more.", "A Bader charge is not an oxidation state: in a salt it's usually smaller, and in an alloy it also counts how the atoms share the space.", "Our own script averages the atoms' charges, and gives any maximum of the density on a bond between two like atoms of a non-metal or metalloid to those atoms.", "Electrons between the atoms, as in an electride, count as an atom's unless the density has a maximum there."], "values": {"mean_charges_e": {"Mg": 1.56, "Ga": -1.82, "Al": 0.17}, "charges_of_unlike_sites_e": {"Al1": 0.22, "Al2": 0.15}, "mean_basin_volumes_Å3": {"Mg": 6.7, "Ga": 29.6, "Al": 18.2}}, "structure": {"cell": {"a": 9.494, "b": 4.025, "c": 6.678, "beta": 94.78}, "sites": [["Mg", "4i", 0.3816, 0, 0.6767], ["Ga", "4i", 0.0943, 0, 0.6424], ["Al", "2a", 0, 0, 0], ["Al", "4i", 0.3111, 0, 0.1258]], "relaxed_in": "r²SCAN", "starting_structure": "a calculated one from the Alexandria database"}, "ground_state": {"method": "r²SCAN", "program": "our DFT code", "energy_above_hull_meV_per_atom": 47, "magnetic_order": "none"}, "run_times": {"this_property": ["Our DFT code, r²SCAN single point with Bader charges (7 atoms, 768 k-points): 9 s on 16 vCPUs (AMD EPYC)."]}}